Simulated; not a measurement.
{"material": "amorphous Si₀.₉Dy₀.₁O₁.₁₉N₀.₅₁ on 4H-SiC", "family": "amorphous insulators on GaN and silicon carbide", "design": {"channel": "4H-SiC", "host": "Si", "guest": "Dy", "share": 0.1, "nitrogen": 0.3}, "what": "one cell of amorphous Si₀.₉Dy₀.₁O₁.₁₉N₀.₅₁", "formula": "Dy4N22O51Si39", "method": "Quenched from the melt with the learned potential PET-MAD, which also gave the vibrations, and relaxed with its cell in r²SCAN (our DFT code). The gap with vibrations is from one snapshot, so its difference from the gap at rest is noisy. A gap is at Γ. It passes over one filled level for every 20 anions, and up to as many empty ones that are spread over fewer than ten atoms. The optical permittivity is from r²SCAN in VASP.", "check_against_measurements": {"summary": "Barriers for holes were compared with 18 photoemission values from three groups, mostly of simple oxides on GaN. A change of insulator within one group's values was 0.63 eV off, against 1.03 eV for predicting no change, but among the metal oxides alone it was hardly better than predicting no change. Barriers for electrons failed the same check (1.6 eV off, no better than no change), and oxynitrides, the interface's own dipole and the other properties are unchecked.", "properties": {"barrier for holes": {"bar": "missed, with an error in a change of 0.63 eV, where 0.5 was allowed and predicting no change gives 1.03", "least_change_taken_as_resolved": "0.65 eV"}}, "failed": {"barrier for electrons": "an error in a change of 1.63 eV, against a bar of 0.50 and 1.60 for predicting no change"}}, "known_limit": "Against 12 measured cases on GaN and SiC, ten of this method's conduction edges were within about 0.8 eV, as often high as low. MgO's was about 3 eV too low, and that of an oxide of Al and Ti 1.5 eV too high. So a change in the barrier for electrons between insulators was no better than predicting none. Where our DFT code holds a lanthanide's 4f shell in the core, it uses pslibrary's PAW files with an added f projector. That projector was set by agreement with VASP, so a repeat in VASP isn't wholly independent.", "caveats": ["The learned potential treated Dy as Y. DFT has Dy with its 4f shell in the core, so the edges leave out any 4f levels.", "By our own rule, a cell is partly crystallised if its cations' strongest Bragg peak is over half a perfect crystal's. Glassy ones have 0.15 to 0.4 of it, and some lie between.", "The hybrid's gaps of these glasses can miss those of real films by about 2 eV either way. Silica's is 9.9 eV against a measured 8.9 (Afanas'ev and Stesmans, 2000), and MgO's barriers on GaN are 2.3 eV for holes and 0.1 for electrons, against a measured 1.2 and 2.8 (Supardan and colleagues, 2019)."], "quench_ps": 13.8, "partly_crystallised": false, "density_g_cm3": 3.037, "optical_permittivity_zz": 2.726, "gap_ev": {"r2scan": 3.899, "hse06": 4.796, "dielectric_dependent_pbe0": 6.54, "dielectric_dependent_pbe0_with_vibrations": 6.629}, "cations": {"Dy": {"anions_around": 6.75, "median_bond_angstrom": 2.471}, "Si": {"anions_around": 3.923, "median_bond_angstrom": 1.656}}, "largest_force_left_ev_angstrom": 0.029, "structure_from_learned_potential": {"lattice_angstrom": [[11.652, 0.0, 0.0], [0.0, 11.652, 0.0], [0.0, 0.0, 11.652]], "sites_fractional": [["N", 0.7646, 0.0623, 0.5672], ["O", 0.0476, 0.2761, 0.1592], ["N", 0.4435, 0.0216, 0.0556], ["O", 0.3623, 0.6655, 0.07], ["N", 0.6154, 0.4568, 0.706], ["O", 0.6127, 0.8522, 0.4672], ["O", 0.1466, 0.7639, 0.6108], ["Si", 0.049, 0.2391, 0.7001], ["O", 0.0635, 0.6024, 0.4746], ["O", 0.8719, 0.9311, 0.3989], ["O", 0.3395, 0.2779, 0.0132], ["N", 0.0132, 0.6881, 0.0639], ["O", 0.2902, 0.4068, 0.839], ["N", 0.129, 0.471, 0.0089], ["Si", 0.1247, 0.7707, 0.1131], ["O", 0.5653, 0.6554, 0.9851], ["Si", 0.3209, 0.7322, 0.9523], ["Si", 0.9763, 0.9703, 0.0983], ["O", 0.1205, 0.1844, 0.5945], ["O", 0.8495, 0.2822, 0.2707], ["O", 0.933, 0.0842, 0.1677], ["Si", 0.4345, 0.1228, 0.478], ["Si", 0.5092, 0.8995, 0.3805], ["Si", 0.5191, 0.5668, 0.6607], ["Si", 0.8442, 0.9511, 0.5305], ["O", 0.4899, 0.3341, 0.1778], ["Si", 0.562, 0.7447, 0.876], ["O", 0.2918, 0.6366, 0.8567], ["O", 0.7135, 0.3167, 0.8675], ["Si", 0.7395, 0.8427, 0.0215], ["Si", 0.0218, 0.5475, 0.0408], ["Si", 0.8432, 0.7263, 0.6252], ["O", 0.6818, 0.8189, 0.8861], ["O", 0.8614, 0.018, 0.8311], ["Si", 0.9956, 0.0253, 0.8465], ["O", 0.18, 0.0405, 0.432], ["Dy", 0.0189, 0.8234, 0.3808], ["O", 0.1705, 0.553, 0.6857], ["N", 0.4329, 0.8177, 0.8992], ["O", 0.8453, 0.2537, 0.046], ["Si", 0.4182, 0.9642, 0.9234], ["N", 0.0595, 0.0104, 0.9823], ["Si", 0.4127, 0.0247, 0.1957], ["N", 0.6365, 0.2038, 0.6828], ["N", 0.6818, 0.4274, 0.0719], ["Dy", 0.1338, 0.3085, 0.9379], ["O", 0.3722, 0.1573, 0.2186], ["O", 0.0521, 0.1472, 0.8083], ["N", 0.7614, 0.6909, 0.0714], ["Si", 0.7627, 0.5508, 0.0238], ["Si", 0.196, 0.1752, 0.4771], ["Si", 0.9151, 0.2224, 0.1637], ["Dy", 0.7022, 0.0176, 0.7452], ["N", 0.9012, 0.7133, 0.2728], ["N", 0.8775, 0.869, 0.0685], ["O", 0.4464, 0.4722, 0.9861], ["O", 0.5681, 0.1556, 0.4659], ["Si", 0.3996, 0.3645, 0.9165], ["N", 0.5775, 0.6627, 0.7583], ["O", 0.259, 0.3494, 0.2084], ["Si", 0.279, 0.5303, 0.7673], ["Si", 0.2743, 0.9488, 0.3883], ["O", 0.5194, 0.5498, 0.1863], ["O", 0.3047, 0.954, 0.2483], ["O", 0.2824, 0.6107, 0.497], ["O", 0.3915, 0.5264, 0.6867], ["Si", 0.8233, 0.6425, 0.3694], ["Si", 0.89, 0.3145, 0.5579], ["O", 0.6254, 0.1894, 0.0303], ["O", 0.6852, 0.6526, 0.3715], ["O", 0.7571, 0.5506, 0.8842], ["O", 0.2174, 0.8253, 0.4018], ["O", 0.9532, 0.7398, 0.7078], ["Si", 0.0048, 0.4836, 0.4214], ["O", 0.0838, 0.4523, 0.3075], ["Si", 0.586, 0.0538, 0.0166], ["O", 0.7814, 0.6116, 0.667], ["Si", 0.3664, 0.2793, 0.1558], ["N", 0.4061, 0.9806, 0.4551], ["O", 0.1801, 0.7013, 0.2138], ["Si", 0.167, 0.9295, 0.9148], ["O", 0.0663, 0.8886, 0.1772], ["O", 0.5262, 0.9862, 0.2696], ["O", 0.8915, 0.5, 0.0534], ["Si", 0.5779, 0.7147, 0.4337], ["N", 0.002, 0.3839, 0.5214], ["Si", 0.6141, 0.3184, 0.7646], ["O", 0.5373, 0.0279, 0.8725], ["N", 0.4719, 0.7621, 0.3446], ["Si", 0.6941, 0.5671, 0.7647], ["N", 0.8619, 0.4989, 0.3746], ["Si", 0.1687, 0.63, 0.5679], ["O", 0.2878, 0.9963, 0.8827], ["O", 0.0882, 0.3497, 0.767], ["O", 0.872, 0.7058, 0.4897], ["O", 0.5379, 0.6237, 0.5345], ["O", 0.9836, 0.9213, 0.5802], ["Si", 0.1315, 0.3298, 0.2629], ["Si", 0.6839, 0.1805, 0.5483], ["Si", 0.7835, 0.373, 0.3575], ["Si", 0.5917, 0.4272, 0.1883], ["O", 0.4918, 0.3035, 0.8375], ["Dy", 0.3118, 0.6688, 0.3299], ["N", 0.0853, 0.9163, 0.792], ["N", 0.7663, 0.2962, 0.4864], ["Si", 0.4744, 0.5852, 0.0596], ["O", 0.1361, 0.2425, 0.3686], ["O", 0.9097, 0.2381, 0.6694], ["O", 0.6578, 0.405, 0.3071], ["Si", 0.048, 0.8383, 0.6761], ["Si", 0.8888, 0.7349, 0.132], ["O", 0.7801, 0.8525, 0.6231], ["N", 0.3326, 0.2127, 0.4977], ["Si", 0.7165, 0.2949, 0.0042], ["N", 0.2081, 0.8141, 0.9962], ["N", 0.6726, 0.9581, 0.0632]]}, "structure_after_r2scan": {"lattice_angstrom": [[11.853, -0.052, 0.049], [-0.052, 11.436, 0.008], [0.049, 0.008, 11.576]], "sites_fractional": [["N", 0.7655, 0.062, 0.5676], ["O", 0.0453, 0.2794, 0.1585], ["N", 0.4438, 0.0237, 0.0567], ["O", 0.3646, 0.6672, 0.0731], ["N", 0.613, 0.4547, 0.707], ["O", 0.6097, 0.8546, 0.4673], ["O", 0.1472, 0.7652, 0.6091], ["Si", 0.0494, 0.2405, 0.6957], ["O", 0.0606, 0.603, 0.4771], ["O", 0.8806, 0.9343, 0.3995], ["O", 0.3394, 0.2779, 0.0157], ["N", 0.0117, 0.69, 0.0593], ["O", 0.2932, 0.4048, 0.8394], ["N", 0.1239, 0.4709, 0.0014], ["Si", 0.1234, 0.7693, 0.1116], ["O", 0.5669, 0.662, 0.9885], ["Si", 0.323, 0.7336, 0.9538], ["Si", 0.9779, 0.9724, 0.0984], ["O", 0.119, 0.1812, 0.591], ["O", 0.8477, 0.2824, 0.2717], ["O", 0.9343, 0.0857, 0.1698], ["Si", 0.4319, 0.1227, 0.4797], ["Si", 0.5073, 0.8994, 0.3807], ["Si", 0.519, 0.5654, 0.6611], ["Si", 0.8489, 0.9531, 0.5312], ["O", 0.4857, 0.3359, 0.1824], ["Si", 0.5628, 0.749, 0.876], ["O", 0.2946, 0.6365, 0.8576], ["O", 0.712, 0.3147, 0.8691], ["Si", 0.7407, 0.8441, 0.0211], ["Si", 0.0178, 0.5474, 0.0322], ["Si", 0.8464, 0.7247, 0.6259], ["O", 0.6844, 0.8218, 0.8828], ["O", 0.8668, 0.0146, 0.8322], ["Si", 0.9987, 0.0244, 0.8471], ["O", 0.1804, 0.0362, 0.4288], ["Dy", 0.0225, 0.8217, 0.3799], ["O", 0.1739, 0.5538, 0.6861], ["N", 0.4339, 0.8204, 0.8984], ["O", 0.8436, 0.2531, 0.0462], ["Si", 0.4186, 0.9686, 0.9228], ["N", 0.063, 0.0133, 0.983], ["Si", 0.4111, 0.0252, 0.197], ["N", 0.6362, 0.198, 0.6869], ["N", 0.6812, 0.4279, 0.0742], ["Dy", 0.1391, 0.3056, 0.9316], ["O", 0.3644, 0.1572, 0.2215], ["O", 0.0535, 0.1489, 0.807], ["N", 0.7636, 0.6927, 0.0705], ["Si", 0.7624, 0.5509, 0.0233], ["Si", 0.1957, 0.1736, 0.474], ["Si", 0.9145, 0.2253, 0.1637], ["Dy", 0.7081, 0.0118, 0.7493], ["N", 0.9023, 0.7147, 0.2709], ["N", 0.8766, 0.8739, 0.0664], ["O", 0.4489, 0.4746, 0.9854], ["O", 0.5645, 0.153, 0.4718], ["Si", 0.4008, 0.3641, 0.9177], ["N", 0.5772, 0.664, 0.7583], ["O", 0.2565, 0.3548, 0.2079], ["Si", 0.2808, 0.5303, 0.7664], ["Si", 0.275, 0.9441, 0.3882], ["O", 0.522, 0.5525, 0.1878], ["O", 0.3074, 0.9464, 0.2476], ["O", 0.2779, 0.6042, 0.491], ["O", 0.3917, 0.5273, 0.6848], ["Si", 0.8232, 0.6449, 0.3685], ["Si", 0.8861, 0.3097, 0.5585], ["O", 0.6248, 0.1905, 0.0369], ["O", 0.6875, 0.6556, 0.3711], ["O", 0.7534, 0.5516, 0.8835], ["O", 0.2188, 0.8181, 0.4009], ["O", 0.9555, 0.7367, 0.7072], ["Si", 0.0011, 0.4834, 0.4215], ["O", 0.0807, 0.4546, 0.3074], ["Si", 0.5848, 0.0533, 0.0188], ["O", 0.7805, 0.6101, 0.6668], ["Si", 0.363, 0.2817, 0.1589], ["N", 0.403, 0.9777, 0.456], ["O", 0.1759, 0.6975, 0.2126], ["Si", 0.1701, 0.9323, 0.9147], ["O", 0.0646, 0.8881, 0.1771], ["O", 0.5236, 0.9911, 0.2713], ["O", 0.8894, 0.4994, 0.0475], ["Si", 0.5781, 0.7141, 0.4319], ["N", 0.9972, 0.3797, 0.5203], ["Si", 0.6129, 0.3147, 0.7677], ["O", 0.5388, 0.0312, 0.8736], ["N", 0.4725, 0.7594, 0.3443], ["Si", 0.6914, 0.5672, 0.7641], ["N", 0.8604, 0.4995, 0.3755], ["Si", 0.1686, 0.6288, 0.5656], ["O", 0.2901, 0.0012, 0.8824], ["O", 0.0924, 0.3522, 0.7624], ["O", 0.8739, 0.7072, 0.489], ["O", 0.5395, 0.621, 0.5333], ["O", 0.9847, 0.9242, 0.5834], ["Si", 0.1296, 0.332, 0.2611], ["Si", 0.681, 0.1775, 0.5507], ["Si", 0.781, 0.373, 0.3588], ["Si", 0.5905, 0.4273, 0.1905], ["O", 0.4921, 0.2996, 0.8412], ["Dy", 0.3115, 0.6655, 0.3238], ["N", 0.0886, 0.9157, 0.7927], ["N", 0.7628, 0.2963, 0.4893], ["Si", 0.4765, 0.5888, 0.0614], ["O", 0.1364, 0.2414, 0.3659], ["O", 0.9109, 0.2354, 0.6717], ["O", 0.6565, 0.403, 0.309], ["Si", 0.0496, 0.838, 0.6761], ["Si", 0.8897, 0.7371, 0.1295], ["O", 0.7841, 0.8522, 0.6251], ["N", 0.3302, 0.2124, 0.4956], ["Si", 0.7167, 0.2944, 0.0067], ["N", 0.2106, 0.8155, 0.9973], ["N", 0.6682, 0.9551, 0.065]]}, "run_times": ["r²SCAN and HSE06 on the channel's crystal in our DFT code (8 atoms): 8 s on 16 vCPUs (Intel Xeon).", "melt, quench and vibrations of the glass with PET-MAD, 6 runs (116 atoms): 1,328 to 1,406 s each on 4 vCPUs (Intel Xeon).", "r²SCAN relaxation of the glass in our DFT code, 6 runs (116 atoms): 171 to 316 s each on 16 vCPUs (Intel Xeon).", "levels of the glass in our DFT code, once with HSE06 and twice with dielectric-dependent PBE0, 6 runs (116 atoms): 232 to 389 s each on 16 vCPUs (Intel Xeon).", "melt and quench of the insulator on the channel with PET-MAD, 10 runs (289 atoms): 1,387 to 4,582 s each on 16 vCPUs (AMD EPYC).", "r²SCAN relaxation of the stack in our DFT code, 10 runs (385 atoms): 155 to 353 s each on 16 vCPUs (Intel Xeon)."]}